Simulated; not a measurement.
{"formula": "Cs4ICl3", "space_group": "Cmmm", "property": "vacancy", "of": {"defect": "I vacancy", "charge": 0}, "method": {"name": "r²SCAN+rVV10 supercell, relaxed in a fixed cell", "program": "dft", "known_error": "In 25 pure metals the vacancy's energy was 0.3 eV from the measured one on average and up to 1.1 eV off, and five vacancies other than O's in compounds with a gap were 0.2 to 1.1 eV too low; no alloy or metallic compound was checked, and of magnetic compounds only two oxides, whose O vacancies were 0.3 and 0.9 eV too high."}, "notes": ["It is in a supercell of 64 atoms that repeats every 14.2 Å.", "In the compound the chemical potential of I is at most its element's, and wherever it is lower, the vacancy costs less by as much.", "Only the neutral defect was calculated, though in a crystal with a gap a charged one may cost less.", "The values leave out spin–orbit coupling.", "The remaining notes are on the crystal's structure and ground state.", "The gap of a halide in r²SCAN+rVV10 is typically 25 to 35% too narrow, by our tests.", "With spin–orbit coupling a gap in r²SCAN+rVV10 is usually too narrow, so it needn't be nearer the real one than the gap without."], "structure": {"cell": {"a": 10.066, "b": 14.25, "c": 5.037}, "sites": [["Cs", "4g", 0.2292, 0, 0], ["Cs", "4j", 0, 0.2402, 0.5], ["I", "2c", 0.5, 0, 0.5], ["Cl", "2d", 0, 0, 0.5], ["Cl", "4e", 0.25, 0.25, 0]], "relaxed_in": "r²SCAN+rVV10", "starting_structure": "a calculated one from the Alexandria database"}, "values": {"formation_energy_with_its_atom_put_in_its_element_eV": 3.62, "the_same_with_no_atom_moved_eV": 3.66, "element_as": "solid I₂ (space group Cmce)", "change_of_net_moment_muB": 1.0}, "ground_state": {"method": "r²SCAN+rVV10", "program": "dft", "energy_above_hull_meV_per_atom": 58, "magnetic_order": "none"}, "notes_on_the_results": {"notes": ["Relaxing moves the nearest atoms: 6 Cs by 0.11 Å inwards.", "The crystal's gap in r²SCAN+rVV10 is 4.64 eV, and the vacancy leaves 1.0 electrons in it, about 3.8 eV above the valence band.", "A learned potential (PET-OMat) gave DFT its first guess, and found no other low minimum by pushing the atoms around this vacancy."]}, "run_times": {"this_property": ["The learned potential PET-OMat, relaxations of a supercell with a vacancy (63 atoms, 1 defect position): 26 s on 16 vCPUs (AMD EPYC).", "r²SCAN+rVV10 relaxation in a fixed cell, 3 runs (2 k-points): from 22 s (63 atoms, 4 steps) to 60 s (63 atoms, spin-polarised, 4 steps) on 16 vCPUs, summing to 1.8 min.", "r²SCAN+rVV10 single point, 4 runs (63 atoms, spin-polarised): from 31 s (2 k-points) to 74 s (8 k-points) on 16 vCPUs (Intel Xeon), summing to 3.0 min.", "r²SCAN+rVV10 single point (8 atoms, 64 k-points): 15 s on 4 vCPUs (Intel Xeon).", "Together these used 84 vCPU-minutes.", "Its runs, timed or not, include those on the perfect crystal, but not any shared ones behind its element's energy."]}}